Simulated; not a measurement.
{"material": "amorphous Y₀.₇Pr₀.₃O₁.₅ on monolayer MoS₂", "family": "amorphous insulators on monolayer channels", "design": {"channel": "MoS2", "host": "Y", "guest": "Pr", "share": 0.3, "nitrogen": 0}, "what": "one periodic stack of partly crystallised Y₀.₇Pr₀.₃O₁.₅ and monolayer MoS₂, with two interfaces", "formula": "Mo12Pr12Y28H8O64S24", "method": "A stack is periodic, with one perfect trigonal prismatic sheet of 12 formula units between the two faces of a film of the insulator. The film was melted and quenched alone by the learned potential PET-MAD, with every mass set to 25 u, and four hydrogens on each face, which extra anions balance (two H₂O in an oxide). Restraints kept it within 21 Å, the anions apart, and each hydrogen on an anion near its face. That potential, with D3's dispersion, laid the sheet on the film and set the stack's height. Then r²SCAN+rVV10 relaxed its atoms for up to about eight steps at Γ, and r²SCAN at one other k-point lined up the sheet and the film's middle by the potentials at their atoms. The insulator's edges are medians over 6 cells of the glass alone, which PET-MAD quenched and r²SCAN relaxed. They are from PBE0 with 1/ε∞ of exact exchange, in one snapshot of PET-MAD's zero-point and 300 K vibrations. The sheet is cut from the 2H crystal, as r²SCAN+rVV10 relaxes that. Its edges are the free sheet's in HSE06, each moved as spin–orbit coupling moves r²SCAN's. The code is our DFT code, but for the crystal, the spin–orbit shifts and the glass's ε∞, which are VASP's.", "check_against_measurements": {"summary": "This method failed its check, against 20 barriers for holes by photoemission on MoS₂ and WS₂ of one or more layers. A change of insulator was 1.31 eV off (root mean square), where 0.5 was allowed and predicting no change gives 1.28. The values were 1.0 eV off, and the worst, one each of TiO₂ and ZnO, 2.5 eV. Three changes of channel on silica were 0.95 eV off, against 0.57. Six conduction edges by internal photoemission were from 0.4 eV too low to 1.4 eV too high. These figures are from before hydrogen was tethered to the anions in the melt. The channel's gap, which the barrier for electrons subtracts, is unchecked, as are the density, the permittivity and the bonds.", "properties": {}}, "known_limit": "Where our DFT code holds a lanthanide's 4f shell in the core, it uses pslibrary's PAW files with an added f projector. That projector was set by agreement with VASP, so a repeat in VASP isn't wholly independent.", "caveats": ["The barriers rest on the dipoles of the film's faces, which the potential and the assumed amount of hydrogen set, and the standard errors leave that out. The potential feels no long-range field, and nothing keeps a film unpolarised. So a stack's barriers are for the film's middle, between faces whose own can differ by 2 eV. An insulator that is grown on a sheet may meet it quite differently, and its screening of the sheet's gap isn't included.", "A stack has a gap if r²SCAN gives it over 0.3 eV at its one k-point. The others are averaged in, and the mean is unsound if they are the majority.", "The learned potential treated Pr as La. DFT has Pr with its 4f shell in the core, so the edges leave out any 4f levels.", "By our own rule, a cell is partly crystallised if its cations' strongest Bragg peak is over half a perfect crystal's. Glassy ones have 0.15 to 0.4 of it, and some lie between.", "The hybrid's gaps of these glasses can miss those of real films by about 2 eV either way. Silica's is 9.9 eV against a measured 8.9 (Afanas'ev and Stesmans, 2000).", "The quick quench leaves defects in some films, such as molecules of water, or silicon with under four anions."], "caution": "Some of these results are doubtful; see the notes after them.", "this_stack": {"electron_barrier_ev": 3.632, "hole_barrier_ev": -0.276, "r2scan_gap_at_one_k_point_ev": 0.716}, "mean_of_all_stacks": {"electron_barrier_ev": 3.419, "hole_barrier_ev": -0.062, "percent_with_a_gap": 100.0}, "partly_crystallised": true, "strongest_bragg_peak_of_the_cations": 0.69, "closest_pair_across_without_hydrogen": {"atoms": "S–O", "angstrom": 2.88}, "hydrogens_on_no_anion": 0, "oxygens_with_two_or_more_hydrogens": 0, "quench_ps": 14.7, "structure_from_learned_potential": {"lattice_angstrom": [[11.0, 0.0, 0.0], [-5.5, 9.526, 0.0], [0.0, 0.0, 24.203]], "sites_fractional": [["Mo", 0.1714, 0.666, 0.0552], ["S", 0.8379, 0.3323, 0.991], ["S", 0.8355, 0.3325, 0.1192], ["Mo", 0.3368, 0.9979, 0.0541], ["S", 0.0049, 0.6661, 0.9906], ["S", 0.0043, 0.6662, 0.1189], ["Mo", 0.1693, 0.1663, 0.0549], ["S", 0.8373, 0.8337, 0.9911], ["S", 0.8388, 0.833, 0.1202], ["Mo", 0.3373, 0.4987, 0.0559], ["S", 0.0029, 0.1663, 0.9915], ["S", 0.0041, 0.1669, 0.1202], ["Mo", 0.5043, 0.8328, 0.0559], ["S", 0.1706, 0.4985, 0.9916], ["S", 0.1704, 0.4996, 0.12], ["Mo", 0.505, 0.3333, 0.0544], ["S", 0.1696, 0.9995, 0.9903], ["S", 0.168, 0.9987, 0.1177], ["Mo", 0.6729, 0.6673, 0.0557], ["S", 0.337, 0.3326, 0.9908], ["S", 0.3371, 0.3313, 0.1193], ["Mo", 0.8371, 0.9993, 0.0561], ["S", 0.5061, 0.667, 0.9931], ["S", 0.5048, 0.6658, 0.1201], ["Mo", 0.6708, 0.165, 0.0548], ["S", 0.3381, 0.8312, 0.9904], ["S", 0.3374, 0.8327, 0.1193], ["Mo", 0.8375, 0.4994, 0.0547], ["S", 0.5044, 0.1657, 0.9899], ["S", 0.5051, 0.1657, 0.1174], ["Mo", 0.0027, 0.8319, 0.0545], ["S", 0.6719, 0.5008, 0.9903], ["S", 0.673, 0.501, 0.1185], ["Mo", 0.0035, 0.3323, 0.0559], ["S", 0.6704, 0.9982, 0.9915], ["S", 0.6697, 0.9996, 0.1202], ["O", 0.978, 0.6095, 0.5653], ["Y", 0.0512, 0.9588, 0.3715], ["O", 0.2493, 0.7358, 0.2569], ["Y", 0.8805, 0.4792, 0.6872], ["O", 0.9008, 0.0294, 0.3512], ["O", 0.9466, 0.9068, 0.8248], ["O", 0.4735, 0.003, 0.564], ["O", 0.2101, 0.9849, 0.7553], ["O", 0.0977, 0.5021, 0.6342], ["Y", 0.9539, 0.3455, 0.4349], ["O", 0.7033, 0.3554, 0.6047], ["O", 0.4407, 0.1717, 0.6645], ["O", 0.5986, 0.3762, 0.428], ["O", 0.6845, 0.3032, 0.7357], ["Y", 0.2996, 0.0041, 0.5176], ["O", 0.4033, 0.5899, 0.8724], ["O", 0.7825, 0.1389, 0.5654], ["O", 0.9749, 0.4053, 0.2632], ["Y", 0.4847, 0.9806, 0.2681], ["O", 0.1086, 0.0372, 0.2792], ["Pr", 0.6825, 0.8631, 0.3796], ["O", 0.8786, 0.7657, 0.4075], ["Y", 0.3191, 0.8885, 0.392], ["Pr", 0.0788, 0.8303, 0.2467], ["Pr", 0.1803, 0.7535, 0.7524], ["O", 0.9558, 0.539, 0.7717], ["Pr", 0.1451, 0.3651, 0.6959], ["O", 0.286, 0.271, 0.3561], ["Y", 0.1163, 0.12, 0.7957], ["Y", 0.0741, 0.576, 0.3257], ["O", 0.9389, 0.9101, 0.6679], ["Pr", 0.4974, 0.8251, 0.8295], ["Y", 0.7648, 0.3769, 0.249], ["O", 0.5687, 0.7279, 0.7555], ["Y", 0.5433, 0.4093, 0.6525], ["O", 0.3333, 0.8008, 0.6751], ["O", 0.3273, 0.0221, 0.2233], ["O", 0.7237, 0.8262, 0.5949], ["O", 0.6933, 0.1517, 0.2752], ["O", 0.7459, 0.59, 0.6749], ["Y", 0.9608, 0.6521, 0.4742], ["O", 0.4095, 0.0814, 0.3295], ["Y", 0.7683, 0.1409, 0.7533], ["O", 0.764, 0.1421, 0.4245], ["O", 0.9357, 0.5239, 0.3981], ["O", 0.1373, 0.9031, 0.5821], ["O", 0.2709, 0.3848, 0.2654], ["Y", 0.6087, 0.1315, 0.6316], ["Pr", 0.4954, 0.7378, 0.6637], ["O", 0.776, 0.6407, 0.5164], ["O", 0.5329, 0.4854, 0.5702], ["Y", 0.6078, 0.6925, 0.5296], ["O", 0.6623, 0.3619, 0.3229], ["O", 0.2599, 0.7351, 0.8384], ["O", 0.8931, 0.613, 0.2816], ["Y", 0.8652, 0.0516, 0.6331], ["Y", 0.7395, 0.5601, 0.3623], ["Pr", 0.1364, 0.4854, 0.8459], ["O", 0.3612, 0.4657, 0.4523], ["O", 0.3714, 0.2324, 0.5245], ["O", 0.2431, 0.5331, 0.764], ["O", 0.4763, 0.068, 0.4483], ["O", 0.8338, 0.4001, 0.4944], ["O", 0.1338, 0.818, 0.3385], ["Y", 0.6424, 0.4008, 0.5192], ["O", 0.5065, 0.2956, 0.8247], ["Y", 0.4426, 0.1455, 0.7589], ["O", 0.8719, 0.2691, 0.6707], ["O", 0.0385, 0.7124, 0.6713], ["Y", 0.6189, 0.1857, 0.3735], ["O", 0.6882, 0.5761, 0.8024], ["Y", 0.3005, 0.6316, 0.4755], ["O", 0.1916, 0.3106, 0.8417], ["Y", 0.3405, 0.2071, 0.2789], ["O", 0.1042, 0.4263, 0.5066], ["O", 0.2801, 0.6591, 0.3842], ["O", 0.8575, 0.294, 0.8352], ["Pr", 0.2848, 0.3851, 0.5604], ["O", 0.6706, 0.9918, 0.679], ["O", 0.9716, 0.1393, 0.7409], ["Pr", 0.1832, 0.0461, 0.6604], ["O", 0.3834, 0.4779, 0.6581], ["O", 0.1077, 0.2011, 0.6181], ["Y", 0.1861, 0.7195, 0.6046], ["O", 0.2081, 0.0244, 0.4357], ["Y", 0.7362, 0.4142, 0.815], ["O", 0.2965, 0.2617, 0.7385], ["O", 0.5355, 0.0162, 0.7784], ["O", 0.2104, 0.775, 0.481], ["O", 0.5365, 0.3297, 0.2249], ["O", 0.3855, 0.6484, 0.5607], ["Y", 0.9281, 0.3796, 0.5713], ["O", 0.087, 0.3814, 0.3609], ["Pr", 0.4314, 0.4571, 0.7987], ["O", 0.7438, 0.9939, 0.8464], ["Y", 0.8904, 0.7373, 0.6073], ["Pr", 0.7983, 0.7655, 0.7499], ["O", 0.5659, 0.8187, 0.4683], ["Y", 0.3411, 0.4946, 0.358], ["Pr", 0.0017, 0.2209, 0.2905], ["Y", 0.3716, 0.2595, 0.4333], ["O", 0.577, 0.6267, 0.3506], ["Y", 0.6273, 0.0317, 0.498], ["O", 0.5204, 0.9239, 0.3491], ["H", 0.2902, 0.4366, 0.2316], ["H", 0.2499, 0.6837, 0.2249], ["H", 0.5193, 0.3527, 0.1886], ["H", 0.346, 0.0473, 0.1849], ["H", 0.421, 0.5658, 0.9085], ["H", 0.7848, 0.0177, 0.8827], ["H", 0.8767, 0.9209, 0.8439], ["H", 0.8231, 0.2131, 0.8592]]}, "structure_after_r2scan": {"lattice_angstrom": [[11.0, 0.0, 0.0], [-5.5, 9.526, 0.0], [0.0, 0.0, 24.203]], "sites_fractional": [["Mo", 0.2179, 0.6963, 0.0425], ["S", 0.8848, 0.3632, 0.9788], ["S", 0.883, 0.3613, 0.108], ["Mo", 0.3843, 0.0287, 0.0413], ["S", 0.0507, 0.6946, 0.9776], ["S", 0.0522, 0.6976, 0.1074], ["Mo", 0.2171, 0.1962, 0.041], ["S", 0.8832, 0.8619, 0.9779], ["S", 0.8857, 0.8624, 0.1073], ["Mo", 0.3852, 0.5295, 0.0419], ["S", 0.0493, 0.1957, 0.9774], ["S", 0.0522, 0.1952, 0.1073], ["Mo", 0.5515, 0.8623, 0.0426], ["S", 0.2151, 0.5279, 0.9785], ["S", 0.2189, 0.5295, 0.1071], ["Mo", 0.5509, 0.3615, 0.042], ["S", 0.2172, 0.0288, 0.9763], ["S", 0.2169, 0.03, 0.105], ["Mo", 0.7182, 0.6953, 0.0432], ["S", 0.3851, 0.3627, 0.9767], ["S", 0.3837, 0.3617, 0.106], ["Mo", 0.8847, 0.0293, 0.0429], ["S", 0.5547, 0.6976, 0.9786], ["S", 0.5508, 0.6951, 0.1073], ["Mo", 0.7172, 0.1951, 0.0427], ["S", 0.3847, 0.861, 0.9771], ["S", 0.3849, 0.8634, 0.1068], ["Mo", 0.8847, 0.5292, 0.0433], ["S", 0.5521, 0.1956, 0.9771], ["S", 0.5499, 0.1946, 0.1065], ["Mo", 0.051, 0.8622, 0.0415], ["S", 0.719, 0.5291, 0.978], ["S", 0.7165, 0.527, 0.1075], ["Mo", 0.0503, 0.3614, 0.0434], ["S", 0.7182, 0.0292, 0.9779], ["S", 0.7176, 0.0289, 0.1073], ["O", 0.9605, 0.6025, 0.5708], ["Y", 0.0375, 0.9429, 0.375], ["O", 0.2411, 0.7276, 0.2561], ["Y", 0.8586, 0.4662, 0.6931], ["O", 0.8956, 0.0252, 0.3591], ["O", 0.9529, 0.8991, 0.8305], ["O", 0.4537, 0.9875, 0.5717], ["O", 0.1921, 0.984, 0.7592], ["O", 0.0721, 0.4904, 0.6401], ["Y", 0.9374, 0.3342, 0.4403], ["O", 0.6833, 0.344, 0.6092], ["O", 0.4215, 0.1641, 0.6693], ["O", 0.5738, 0.3577, 0.4299], ["O", 0.6649, 0.2976, 0.7412], ["Y", 0.281, 0.9927, 0.5238], ["O", 0.4064, 0.6013, 0.8756], ["O", 0.763, 0.1304, 0.5706], ["O", 0.9613, 0.3815, 0.2699], ["Y", 0.4632, 0.9657, 0.273], ["O", 0.1004, 0.0304, 0.2818], ["Pr", 0.6714, 0.8577, 0.3853], ["O", 0.8667, 0.7504, 0.4093], ["Y", 0.307, 0.8783, 0.3981], ["Pr", 0.0742, 0.8201, 0.2503], ["Pr", 0.1484, 0.7528, 0.7579], ["O", 0.9468, 0.515, 0.7774], ["Pr", 0.1265, 0.358, 0.7011], ["O", 0.2611, 0.26, 0.3581], ["Y", 0.1103, 0.1233, 0.8046], ["Y", 0.0607, 0.5622, 0.33], ["O", 0.9156, 0.9022, 0.6754], ["Pr", 0.4526, 0.7933, 0.8147], ["Y", 0.7537, 0.35, 0.2493], ["O", 0.537, 0.6918, 0.7506], ["Y", 0.5244, 0.401, 0.6571], ["O", 0.3088, 0.7793, 0.6866], ["O", 0.3193, 0.0195, 0.2224], ["O", 0.7022, 0.8163, 0.5965], ["O", 0.6539, 0.1234, 0.2458], ["O", 0.7247, 0.5809, 0.6804], ["Y", 0.9434, 0.6404, 0.4796], ["O", 0.3984, 0.0794, 0.3355], ["Y", 0.7466, 0.1283, 0.7591], ["O", 0.746, 0.1305, 0.4331], ["O", 0.927, 0.5176, 0.4024], ["O", 0.1223, 0.8958, 0.5903], ["O", 0.2749, 0.3837, 0.2683], ["Y", 0.5893, 0.1212, 0.6386], ["Pr", 0.4755, 0.7229, 0.6611], ["O", 0.7559, 0.6258, 0.5193], ["O", 0.5154, 0.474, 0.5741], ["Y", 0.59, 0.677, 0.531], ["O", 0.6778, 0.3456, 0.3278], ["O", 0.2226, 0.7175, 0.8443], ["O", 0.888, 0.6056, 0.2818], ["Y", 0.8428, 0.0402, 0.6361], ["Y", 0.7326, 0.5491, 0.3631], ["Pr", 0.1065, 0.4741, 0.8443], ["O", 0.348, 0.4586, 0.456], ["O", 0.3474, 0.2203, 0.528], ["O", 0.2418, 0.5302, 0.7697], ["O", 0.4575, 0.0538, 0.4573], ["O", 0.8168, 0.3934, 0.4979], ["O", 0.1293, 0.8095, 0.3399], ["Y", 0.6216, 0.3874, 0.5233], ["O", 0.4925, 0.2925, 0.8312], ["Y", 0.4253, 0.144, 0.7641], ["O", 0.8465, 0.2525, 0.6754], ["O", 0.012, 0.6995, 0.6781], ["Y", 0.5989, 0.178, 0.3868], ["O", 0.6863, 0.5806, 0.8101], ["Y", 0.2794, 0.6191, 0.4805], ["O", 0.1888, 0.3124, 0.8536], ["Y", 0.3321, 0.1976, 0.2829], ["O", 0.0869, 0.416, 0.5121], ["O", 0.2784, 0.6588, 0.3875], ["O", 0.8279, 0.2761, 0.8445], ["Pr", 0.2657, 0.3755, 0.5661], ["O", 0.6521, 0.9749, 0.6858], ["O", 0.9656, 0.1514, 0.7548], ["Pr", 0.1635, 0.0452, 0.6662], ["O", 0.3564, 0.4613, 0.6583], ["O", 0.0863, 0.1928, 0.6245], ["Y", 0.1643, 0.7105, 0.6139], ["O", 0.192, 0.0117, 0.4394], ["Y", 0.7191, 0.41, 0.8203], ["O", 0.2821, 0.2607, 0.7449], ["O", 0.5104, 0.011, 0.7826], ["O", 0.1942, 0.7658, 0.4843], ["O", 0.5254, 0.3245, 0.2237], ["O", 0.3693, 0.6377, 0.564], ["Y", 0.908, 0.3703, 0.5766], ["O", 0.0854, 0.3835, 0.3702], ["Pr", 0.421, 0.4582, 0.8029], ["O", 0.7112, 0.9432, 0.823], ["Y", 0.8696, 0.728, 0.6149], ["Pr", 0.7757, 0.7769, 0.758], ["O", 0.5522, 0.8075, 0.4713], ["Y", 0.3379, 0.4948, 0.3644], ["Pr", 0.0242, 0.2187, 0.3024], ["Y", 0.3455, 0.2472, 0.4376], ["O", 0.5719, 0.621, 0.3539], ["Y", 0.6082, 0.0145, 0.506], ["O", 0.522, 0.934, 0.3544], ["H", 0.2891, 0.4353, 0.2345], ["H", 0.2388, 0.6705, 0.2253], ["H", 0.5229, 0.4035, 0.2075], ["H", 0.3725, 0.0736, 0.191], ["H", 0.3768, 0.5335, 0.905], ["H", 0.7768, 0.9832, 0.8532], ["H", 0.8912, 0.8721, 0.862], ["H", 0.7956, 0.2064, 0.8733]]}, "definitions": "The barrier for holes is the channel's valence edge less the insulator's, and that for electrons is the insulator's conduction edge less the channel's. By our own rule, the glass's valence edge passes over one filled level for every 20 anions, which in oxides usually puts it 0.2 to 0.7 eV under the highest, and with nitrogen can put it further. Its conduction edge passes over up to as many empty levels that are spread over fewer than ten atoms.", "notes_on_the_results": {"caveats": ["Half or more of this design's stacks partly crystallised, so its mean barriers aren't those of a wholly amorphous insulator."]}, "run_times": ["r²SCAN and HSE06 on the channel in our DFT code, 2 runs (3 to 12 atoms): 8 to 30 s each on 16 vCPUs (AMD EPYC, Intel Xeon).", "melt, quench and vibrations of the glass with PET-MAD, 6 runs (100 atoms): 1,886 to 2,289 s each on 4 vCPUs (AMD EPYC).", "r²SCAN relaxation of the glass in our DFT code, 6 runs (100 atoms): 121 to 597 s each on 16 vCPUs (AMD EPYC, Intel Xeon).", "levels of the glass in our DFT code, once with HSE06 and twice with dielectric-dependent PBE0, 6 runs (100 atoms): 239 to 420 s each on 16 vCPUs (AMD EPYC, Intel Xeon).", "melt and quench of the film with PET-MAD, 16 runs (112 atoms): 1,310 to 2,266 s each on 4 vCPUs (AMD EPYC).", "relaxation of the sheet on the film with PET-MAD and D3, 16 runs (148 atoms): 244 to 1,147 s each on 4 vCPUs (AMD EPYC, Intel Xeon).", "r²SCAN+rVV10 relaxation of the stack in our DFT code, 16 runs (148 atoms): 97 to 391 s each on 16 vCPUs (AMD EPYC, Intel Xeon)."]}